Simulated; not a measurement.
{"formula": "BiCr2SbO8", "space_group": "Cmmm", "property": "electric field gradients and quadrupole couplings", "method": {"name": "r²SCAN+U (U = 1 eV on Cr)", "program": "dft", "known_error": "In our tests on 74 crystals, none a known magnet or with a U, 83 quadrupole couplings lay typically 10% from the measured ones, but small ones can be far off, and in four salts with nearly degenerate d orbitals Fe's Mössbauer splittings were mostly 1.6 to 3 times too large."}, "notes": ["The gradients are for atoms at rest. Vzz is the tensor's principal value of largest size. A coupling is the size of eQVzz/h, for the isotope's tabulated quadrupole moment Q (Stone, IAEA, INDC(NDS)-0833, 2021, and for Bi arXiv:2503.19488). A site's number counts its element's sites in the structure's order. The gradients are calculated with harder PAW data than usual, which can change the gradients at elements other than Bi by about a tenth.", "Spin–orbit coupling is left out, which can move the gradients at and beside Bi and Sb. In our tests it moved some heavy elements' by next to nothing, and Bi's in Bi₂Se₃ by over half.", "The gradients are those of the magnetic state, whose order, uneven filling of the orbitals or slight distortion can give a site a gradient or an asymmetry that the structure's symmetry forbids. Where it makes a site's atoms differ, the largest is given. An NQR line leaves out the hyperfine field of that order, which would split it.", "The remaining notes are on the crystal's structure and ground state.", "In our tests on oxides, the gap in r²SCAN with a U missed measured ones by 0.5 eV on average, and was about as often too wide as too narrow.", "r²SCAN+U can choose the wrong magnetic order, or give one to a crystal that really has none."], "caution": "Some of these results are doubtful; see the notes after them.", "values": {"sites": {"Bi": {"Vzz_1e21_V_per_m2": 29.9, "asymmetry": 0.89, "Vzz_axis": "along b", "isotope": "209Bi", "quadrupole_coupling_size_MHz": 305, "highest_NQR_line_MHz": 47.4}, "Cr": {"Vzz_1e21_V_per_m2": 1.86, "asymmetry": 0.06, "isotope": "53Cr", "quadrupole_coupling_size_MHz": 6.74, "highest_NQR_line_MHz": 3.37}, "Sb": {"Vzz_1e21_V_per_m2": -7.2, "asymmetry": 0.94, "isotope": "121Sb", "quadrupole_coupling_size_MHz": 94.5, "highest_NQR_line_MHz": 25.2}, "O1": {"Vzz_1e21_V_per_m2": 11.4, "asymmetry": 0.92, "isotope": "17O", "quadrupole_coupling_size_MHz": 7.06, "highest_NQR_line_MHz": 1.89}, "O2": {"Vzz_1e21_V_per_m2": -10.4, "asymmetry": 0.82, "isotope": "17O", "quadrupole_coupling_size_MHz": 6.44, "highest_NQR_line_MHz": 1.75}, "O3": {"Vzz_1e21_V_per_m2": -12.1, "asymmetry": 0.32, "isotope": "17O", "quadrupole_coupling_size_MHz": 7.46, "highest_NQR_line_MHz": 2.2}}}, "structure": {"cell": {"a": 6.468, "b": 6.606, "c": 6.329}, "sites": [["Bi", "2a", 0, 0, 0], ["Cr", "4l", 0, 0.5, 0.2571], ["Sb", "2d", 0, 0, 0.5], ["O", "4g", 0.3175, 0, 0], ["O", "4h", 0.305, 0, 0.5], ["O", "8n", 0, 0.1995, 0.2634]], "relaxed_in": "r²SCAN+U (U = 1 eV on Cr)", "starting_structure": "a calculated one from the Alexandria database"}, "ground_state": {"method": "r²SCAN+U", "program": "dft", "energy_above_hull_meV_per_atom": 77, "magnetic_order": "antiferromagnetic"}, "notes_on_the_results": {"notes": ["By Löwdin's projections, Bi's p orbital along the axis of Vzz holds 0.54 electrons, and the two across it 0.56 each on average. These counts move charge from anions to cations, so they compare only between sites with like neighbours, and to about 0.03 electron. In our tests an imbalance of under 0.2 electron followed the gradient poorly.", "Where the asymmetry is near 1, Vzz's sign and axis say little."]}, "run_times": {"this_property": ["r²SCAN+U single point with electric field gradients (24 atoms, 384 k-points, spin-polarised, 800 eV cutoff): 2.9 min on 16 vCPUs (AMD EPYC).", "r²SCAN+U single point (24 atoms, 384 k-points, spin-polarised): 66 s on 16 vCPUs (AMD EPYC).", "Together these used 64 vCPU-minutes."]}}